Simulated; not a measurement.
{"film": "amorphous InGaZnO₄ of low density (4.75 g/cm³)", "defect": "an oxygen vacancy", "method": "Plane-wave PAW DFT in VASP 6.6.1, with the potentials In_d, Ga_d_GW, Zn, O and H, at 450 eV, in a periodic amorphous cell of about 72 metal atoms, made self-consistent at the one k-point (¼, ¼, ¼). Each run begins with a rough one in PBEsol, which in a charged cell gives a BRMIX warning, as it starts from neutral atoms. Every run is a single point at a structure that r²SCAN relaxed in our DFT code, in a cell that a learned potential had quenched. A defect's structure is a minimum from a search about one site. It needn't be the lowest there, nor its charge the stable one. The cell has one defect for about 100 O, and a uniform background cancels any charge. Its O are matched to the perfect film's by the least movement, which also names any vacant site, and a distance from the defect is from the nearest of that site and its H. The O K edge is the absorption of X-rays by one O's 1s electron, in the dipole approximation, as the mean of three polarisations. The cell is made self-consistent, without spin, with a whole 1s electron or half of one taken from that O and from the cell, in the meta-GGA r²SCAN or LAK. With that density held, the empty levels are found at four special k-points. A line's energy is its level, plus the cost in total energy of the whole hole in the same functional, plus one constant for each method, which puts crystalline ZnO's highest peak at 537.6 eV, the median of seven published spectra, which span 1.1 eV. Lines are Gaussians, 1 eV wide at half height, and there are no vibrations or excitations of a second electron. Everything is for 528 to 548 eV. The edge is where the cross-section first reaches 0.25 Mb, the mean energy is weighted by it, and a peak is a maximum that stands out by 3% of the highest. An initial-state shift is the depth of r²SCAN's 1s level with no hole, less the mean in the perfect cell. For that, the levels of the half of the atoms that lie furthest from the defect are aligned with the perfect cell's. The O is the hydroxyl's, or at a vacancy the one within 4 Å whose level the vacancy changes most, up or down. It's compared with the O at the same site of the perfect film. A film's spectrum would be the mean over all its O. The initial-state shifts aren't corrected for the charged defect's periodic images or background. In, Ga and Zn count as bonded to O within 2.65, 2.35 and 2.5 Å, and to H within 2.45, 2.2 and 2.25, and H to O within 1.3.", "film's_making": "The film is modelled by 8 cubic, periodic and stoichiometric cells of 168 atoms, with no surface and no hydrogen of their own. A learned potential cooled each from a melt, at 10 K/ps from 1,900 to 700 K, in a swollen box that it then released, which left it less dense, with wider voids. r²SCAN relaxed the cells to zero pressure, though a cube keeps a shear stress of about 1 GPa, and aged them: it put a vacancy (neutral, and +2) or a proton at each O, or a hydride beside each metal atom, relaxed, undid that and relaxed again, and kept any form that was over 0.04 eV lower with no O–O or metal–metal bond. A wider search can still find lower ones. A sputtered or ALD film isn't made so, and its structure may differ.", "known_errors": "At three sites in r²SCAN with a whole hole, a 3×3×3 mesh in place of the four k-points changed the cross-section by 1% on average, and moved the edge and peaks by at most 0.1 eV, though a faint peak can come or go. No larger cell was tried, and no second code has repeated a spectrum.", "lab_check": "Six measured peaks of crystalline β-Ga₂O₃, In₂O₃ and Mg(OH)₂ were compared with our nearest ones. On the scale that we had fixed beforehand, from the highest peaks of ZnO and MgO, r²SCAN's with a whole hole were 1.0 eV off on average, or 30% of the peaks' spacing, which misses our bar of 15%. That matched different peaks of MgO, so after seeing the spectra we set the scale here on ZnO alone. On it the miss is 0.5 eV (15%) with a whole hole in either functional, which is no fresh test. Half a hole does as well on the oxides, but gives no separate first peak in the hydroxide. The heights weren't checked, and we found no measured spectrum of a film like these or of a defect.", "series": "O K edges: oxygen vacancies in amorphous InGaZnO₄ of low density (4.75 g/cm³)", "cell": {"name": "cell 8, site 99", "atoms_with_no_defect": "In24 Ga24 Zn24 O96", "side_Å": 13.98, "film's_density_g/cm³": 4.75}, "charge": "+2", "metals_about_the_vacant_site_in_the_perfect_film": "In2GaZn", "atoms_within_4_Å_of_the_defect_or_described_below,_by_their_numbers_in_this_cell,_xyz_in_Å": "the vacant site: 0.00 0.00 0.00; O 78: -1.04 1.59 0.87; Ga 42: -1.95 -0.01 0.82; O 125: -1.04 -1.65 0.87; In 16: 1.17 1.59 0.90; O 131: -0.29 -1.84 -1.91; In 6: 1.88 -1.30 -1.41; O 165: 2.69 0.25 -0.08; O 147: 0.59 2.49 -0.95; O 166: -2.82 -0.15 -0.77; Zn 50: -0.71 -0.28 -2.83; Ga 47: -1.21 -2.78 -0.55; O 144: 2.00 -2.39 0.37; O 132: 1.28 0.06 -2.90; Ga 28: -1.11 2.97 -0.37; O 84: 0.81 1.34 2.91; Zn 57: 1.44 2.01 -2.60; O 160: -2.79 -0.35 2.44; O 127: 0.13 -1.83 3.32; Zn 61: -1.69 -2.17 2.66; Ga 38: 0.45 -0.14 3.92; O 77: -1.77 1.08 -3.40", "about_this_form": ["The perfect film here is a lower form of the cell, to which the search for this defect led.", "The film doesn't go back once this defect is undone, so its changes include a lasting rearrangement."], "O": "atom 165", "is": "the most changed O within 4 Å", "neighbours_(and_how_many_O_each_metal_has)": "Ga at 1.96 Å (4 O), In at 2.19 Å (5 O), In at 2.21 Å (5 O), In at 2.25 Å (5 O)", "from_the_defect_Å": 2.71, "in_the_perfect_film": "Ga at 1.90 Å (4 O), In at 2.13 Å (5 O), In at 2.23 Å (6 O), In at 2.43 Å (6 O)", "moved_from_there_Å": 0.17, "initial-state_shift_in_r²SCAN_eV": 1.4, "of_which_the_change_from_the_perfect_film_eV": 0.81, "absorption_in_the_perfect_film": {"cross-section_in_Mb_at_every_0.5_eV_from_528_eV": {"r²SCAN, whole hole": "0.00 0.00 0.00 0.00 0.00 0.00 0.02 0.09 0.28 0.59 0.91 1.05 1.00 1.03 1.01 1.02 0.94 0.73 0.55 0.48 0.52 0.53 0.52 0.54 0.56 0.53 0.47 0.39 0.34 0.34 0.33 0.35 0.36 0.37 0.39 0.43 0.46 0.48 0.44 0.40 0.38", "r²SCAN, half a hole": "0.00 0.00 0.00 0.00 0.00 0.01 0.04 0.13 0.29 0.54 0.83 0.90 0.99 1.14 1.15 1.15 1.17 0.97 0.72 0.65 0.68 0.69 0.68 0.68 0.71 0.70 0.58 0.48 0.44 0.40 0.42 0.43 0.43 0.42 0.44 0.49 0.54 0.52 0.47 0.44 0.43", "LAK, whole hole": "0.00 0.00 0.00 0.00 0.00 0.01 0.04 0.12 0.32 0.61 0.88 0.99 1.03 1.09 1.01 1.00 0.88 0.63 0.49 0.45 0.49 0.49 0.48 0.51 0.54 0.52 0.46 0.38 0.35 0.34 0.34 0.35 0.36 0.37 0.40 0.43 0.47 0.46 0.41 0.38 0.36"}, "peaks_in_eV_(and_Mb)": {"r²SCAN, whole hole": "533.5 (1.05), 534.6 (1.03), 539.9 (0.56), 546.4 (0.48)", "r²SCAN, half a hole": "535.8 (1.17), 540.2 (0.72), 546.1 (0.54)", "LAK, whole hole": "534.4 (1.09), 540.0 (0.54), 546.2 (0.47)"}, "edge_eV": {"r²SCAN, whole hole": 531.95, "r²SCAN, half a hole": 531.89, "LAK, whole hole": 531.85}, "mean_energy_eV": {"r²SCAN, whole hole": 538.51, "r²SCAN, half a hole": 538.7, "LAK, whole hole": 538.47}}, "absorption_with_the_defect": {"cross-section_in_Mb_at_every_0.5_eV_from_528_eV": {"r²SCAN, whole hole": "0.00 0.00 0.00 0.00 0.00 0.00 0.01 0.05 0.19 0.69 1.31 1.46 1.21 0.93 0.74 0.65 0.74 0.79 0.65 0.49 0.44 0.44 0.44 0.46 0.47 0.45 0.42 0.40 0.38 0.37 0.39 0.42 0.45 0.49 0.52 0.53 0.50 0.46 0.43 0.39 0.35", "r²SCAN, half a hole": "0.00 0.00 0.00 0.00 0.00 0.00 0.03 0.09 0.28 0.65 1.11 1.39 1.43 1.26 0.92 0.72 0.83 1.00 0.89 0.69 0.60 0.55 0.56 0.61 0.59 0.55 0.54 0.48 0.43 0.43 0.45 0.49 0.53 0.57 0.60 0.61 0.58 0.54 0.47 0.41 0.40", "LAK, whole hole": "0.00 0.00 0.00 0.00 0.00 0.00 0.03 0.07 0.27 0.84 1.36 1.38 1.11 0.81 0.63 0.66 0.80 0.74 0.56 0.45 0.42 0.43 0.42 0.43 0.44 0.43 0.42 0.40 0.38 0.37 0.40 0.43 0.48 0.51 0.52 0.50 0.46 0.43 0.40 0.35 0.33"}, "peaks_in_eV_(and_Mb)": {"r²SCAN, whole hole": "533.3 (1.48), 536.3 (0.80), 545.5 (0.53)", "r²SCAN, half a hole": "533.8 (1.44), 536.6 (1.00), 539.6 (0.61), 545.4 (0.61)", "LAK, whole hole": "533.2 (1.43), 536.1 (0.81), 544.8 (0.52)"}, "edge_eV": {"r²SCAN, whole hole": 532.1, "r²SCAN, half a hole": 531.95, "LAK, whole hole": 531.97}, "mean_energy_eV": {"r²SCAN, whole hole": 538.55, "r²SCAN, half a hole": 538.65, "LAK, whole hole": 538.48}}, "change_from_the_perfect_film_eV": {"edge": {"r²SCAN, whole hole": 0.15, "r²SCAN, half a hole": 0.06, "LAK, whole hole": 0.12}, "mean energy": {"r²SCAN, whole hole": 0.04, "r²SCAN, half a hole": -0.05, "LAK, whole hole": 0.01}}, "run_times": ["r²SCAN ground state, with core levels and field gradients, in VASP, 2 runs (167 to 168 atoms): 632 to 1,018 s each on 16 vCPUs (AMD EPYC, Intel Xeon).", "r²SCAN single point with a core hole, and its absorption at that density, in VASP, 2 runs (167 to 168 atoms): 3,723 to 4,551 s each on 16 vCPUs (Intel Xeon).", "r²SCAN single point with half a core hole, and its absorption at that density, in VASP, 2 runs (167 to 168 atoms): 2,390 to 3,550 s each on 16 vCPUs (AMD EPYC, Intel Xeon).", "LAK single point with a core hole, and its absorption at that density, in VASP, 2 runs (167 to 168 atoms): 3,580 to 4,771 s each on 16 vCPUs (AMD EPYC, Intel Xeon).", "LAK ground state, with core levels and field gradients, in VASP, 2 runs (167 to 168 atoms): 693 to 1,240 s each on 16 vCPUs (AMD EPYC)."]}